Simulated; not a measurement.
{"material": "amorphous SiO₂/largely crystalline HfO₂ with an oxide layer of 75% Sr and 25% Ho", "family": "dipole layers between amorphous silica and largely crystalline hafnia", "design": {"dopant": "Sr", "codopant": "Ho", "share": 25}, "added_cations_1e14_per_cm2": {"Ho": 1.81, "Sr": 5.44}, "method": "Learned potentials made this structure. NEP89 quenched the two films, and PET-MAD relaxed them, and then, with every mass set to 25 u, melted the middle of the stack at 5000 K, held it at 3200 K for 4.5 ps, cooled it to 1400 K in 9 ps and then to 100 K, and relaxed it. r²SCAN in our DFT code at 500 eV (PAW, Γ point, dipole correction) then relaxed it for up to 12 steps, towards 0.12 eV/Å. Atoms tagged 0 stayed where the potentials put them, and those tagged 2 moved as one body. The undoped stacks' and crystalline oxides' values were calculated beforehand in our DFT code, with the same PAW files. A threshold shift is the vacuum step of a blank, which is the same stack with a layer of HfO₂, less this stack's. The learned potential is poor for open 4f shells, so it melted Y in place of Ho, and only the DFT relaxation tells the two apart. There Ho is trivalent, with its 4f electrons held in the core, so their levels are left out of the gap.", "check_against_measurements": "This method missed its check: for six elements, differences between mean shifts were 0.32 V off, where 0.25 was allowed and predicting no change gives 0.44. That supports a large change's direction, and not its size. The other quantities are unchecked. No measured shift was compared for Ho. Measured with Sr alone, in other stacks: the most negative of five caps of unknown dose (Kirsch et al., Applied Physics Letters, 2008), whose shifts were 0.25 to 0.6 V in size (Sivasubramani et al., VLSI Symposium 2007).", "limits": "There is no silicon channel, gate metal or fixed charge, and the layer was put at the interface by hand. The potentials have no explicit long-range electrostatics. PET-MAD's energies favour large dipoles more than r²SCAN's do, so it probably exaggerates differences between layers. The slab's free faces can set its gap. The melt's height is fixed by an assumed volume for each oxide, which the added thickness mostly repeats.", "note": "This is one small glass. Its step scatters from glass to glass by 0.6 to 1.2 V, depending on the layer, so only the mean of many is a prediction. A state's shares are as our DFT code divides it among the atoms, and another division would give other shares.", "caution": "Some of these results are doubtful; see the notes after them.", "zero_of_the_shifts": "The blank only adds HfO₂ to HfO₂, which should shift nothing, yet its vacuum step lies 0.26 ± 0.05 V from that of the stack with no layer, for an unknown cause. So the zero of these shifts is unsure by about that much, and those from the blank were mostly more negative than the measured ones.", "threshold_shift_of_all_cells_V": {"mean": -0.954, "standard_error": 0.081, "cells": 128, "mean_from_the_stack_with_no_layer": -0.689}, "r2SCAN": {"vacuum_step_hafnia_less_silica_eV": -1.532, "slab_gap_eV": 4.081, "highest_filled_state_shares": {"O": 0.94, "Si": 0.04, "Hf": 0.0, "Sr": 0.01, "Ho": 0.0}, "lowest_empty_state_shares": {"O": 0.39, "Si": 0.0, "Hf": 0.61, "Sr": 0.0, "Ho": 0.0}, "threshold_shift_V": 0.193, "largest_force_left_eV_per_angstrom": 1.192, "dopants": {"Ho": {"effective_coordination_number": 4.77, "oxygen_bond_angstrom": 2.169, "share_of_its_oxygens_on_Si": 0.4, "share_of_its_oxygens_on_Hf": 0.6}, "Sr": {"effective_coordination_number": 4.94, "oxygen_bond_angstrom": 2.515, "share_of_its_oxygens_on_Si": 0.64, "share_of_its_oxygens_on_Hf": 0.41}}, "Si_O_Si_bridges": 40, "oxygens_on_one_Si": 16, "O_O_bonds": 0}, "structure_from_the_learned_potentials": {"cell_angstrom": [10.5, 10.5, 30.0], "elements": "O Si O O O O Si O O O Si O O O Si O O Si O Si O Si O O O Si O Si Si O Si Si O O O O Si O O O O O Si O O O O O Si Si Si Si O O O O O O O O Si O O Si Si Si O O Si O Si O Hf O O O Hf Hf Hf O O O Hf Hf O O O Hf Hf O O Hf O O O O Hf O O Hf Hf Hf O O O O O O Hf O Hf O O O O O Hf O Hf Hf O Hf O Hf O O O O O O Hf O Hf O O O O O Hf Hf O O O O Sr Ho O O Sr Ho O Sr O O Sr Sr Sr O O O O", "tags": "10101111011001011011101010001011110111000010000100101010010000010110110022222221112212211212111112211222112221112121212121212121221122121211121111111111111111111", "positions_angstrom": [[6.338, 0.666, 14.039], [9.276, 6.598, 9.179], [1.026, 10.152, 10.247], [2.996, 5.014, 5.462], [0.152, 8.661, 14.289], [0.101, 0.344, 12.786], [10.054, 8.802, 15.756], [0.41, 2.195, 11.133], [1.563, 6.036, 7.193], [5.79, 7.996, 14.737], [0.081, 0.604, 11.227], [9.256, 2.443, 7.747], [2.486, 1.594, 9.186], [4.957, 9.489, 12.665], [8.118, 1.306, 7.636], [6.77, 0.233, 11.436], [4.778, 6.909, 12.413], [5.619, 5.34, 8.733], [2.838, 0.698, 11.566], [2.526, 0.226, 10.055], [0.889, 4.59, 19.081], [3.418, 9.474, 7.716], [2.773, 3.334, 10.908], [8.483, 7.932, 8.661], [4.864, 1.847, 12.211], [4.455, 5.193, 6.165], [5.246, 6.572, 5.803], [1.819, 4.564, 6.53], [5.667, 0.475, 12.581], [4.248, 5.209, 7.823], [3.296, 2.209, 11.959], [1.136, 3.556, 10.597], [2.401, 5.104, 14.535], [8.63, 6.414, 10.653], [0.328, 7.123, 9.126], [7.212, 7.925, 12.498], [5.652, 8.09, 13.131], [0.634, 4.758, 11.507], [0.644, 3.569, 9.034], [4.739, 2.2, 7.879], [10.146, 8.079, 6.751], [4.772, 8.794, 7.14], [8.039, 6.507, 12.176], [6.522, 4.073, 8.214], [7.016, 1.912, 6.602], [3.622, 9.763, 9.319], [6.17, 6.789, 8.261], [7.928, 2.609, 11.327], [5.922, 2.996, 7.123], [5.887, 7.631, 6.888], [7.775, 1.237, 10.601], [8.675, 8.676, 7.235], [2.635, 2.648, 13.396], [8.685, 10.321, 7.284], [9.11, 0.273, 10.647], [0.257, 4.085, 6.426], [2.465, 3.141, 7.051], [4.457, 4.416, 12.892], [2.119, 8.528, 7.569], [7.323, 1.287, 9.05], [10.026, 3.853, 7.88], [3.101, 0.407, 6.983], [5.366, 3.873, 5.863], [5.31, 5.424, 11.951], [0.922, 7.451, 7.632], [0.383, 5.96, 19.859], [6.891, 5.335, 12.338], [9.201, 5.213, 8.28], [3.444, 3.943, 14.124], [5.245, 5.271, 10.324], [3.167, 1.871, 7.731], [7.318, 8.254, 6.397], [9.748, 2.392, 23.008], [8.393, 9.396, 24.469], [3.142, 5.892, 24.479], [8.392, 5.892, 24.47], [9.76, 5.891, 23.002], [7.091, 4.14, 24.108], [9.76, 9.393, 23.0], [9.611, 5.622, 20.863], [5.069, 7.745, 19.306], [7.077, 9.301, 20.792], [1.846, 7.642, 24.109], [7.098, 7.643, 24.1], [2.209, 8.811, 19.251], [8.334, 0.656, 22.518], [5.943, 2.394, 24.537], [0.204, 2.441, 19.154], [8.272, 7.736, 20.245], [3.084, 4.135, 22.528], [1.365, 0.736, 19.146], [1.838, 0.644, 24.116], [8.856, 3.48, 18.591], [3.961, 3.818, 18.613], [6.058, 6.242, 17.182], [9.042, 2.395, 14.99], [5.733, 9.626, 19.25], [0.69, 2.392, 24.538], [5.613, 4.14, 22.724], [5.434, 2.346, 18.798], [2.862, 4.298, 20.357], [4.508, 5.893, 23.006], [0.364, 4.14, 22.725], [5.952, 5.898, 24.528], [1.736, 2.645, 20.561], [9.316, 2.392, 20.875], [3.097, 7.644, 22.524], [5.612, 0.646, 22.724], [4.496, 2.394, 23.015], [3.258, 6.2, 18.628], [2.967, 0.814, 20.356], [4.242, 2.4, 20.81], [5.954, 9.391, 24.53], [3.205, 0.109, 15.648], [5.623, 7.644, 22.712], [9.312, 0.807, 18.743], [7.091, 0.645, 24.107], [6.616, 1.992, 17.175], [4.508, 9.394, 23.008], [6.784, 7.963, 16.571], [3.134, 2.395, 24.497], [3.263, 7.592, 20.306], [8.335, 4.133, 22.52], [8.134, 4.192, 20.278], [0.701, 5.896, 24.532], [4.195, 9.559, 20.854], [3.142, 9.395, 24.48], [4.23, 0.666, 18.731], [0.364, 0.647, 22.725], [3.083, 0.656, 22.529], [5.314, 5.705, 18.928], [4.35, 5.717, 20.904], [1.84, 4.14, 24.115], [8.385, 2.394, 24.487], [1.709, 6.159, 20.775], [0.375, 7.643, 22.715], [6.602, 1.038, 19.782], [8.348, 7.645, 22.515], [8.347, 0.49, 20.489], [8.854, 1.869, 16.785], [9.65, 9.394, 20.783], [0.7, 9.39, 24.531], [5.606, 9.516, 17.137], [0.699, 8.401, 16.825], [3.184, 8.606, 16.838], [5.026, 1.091, 15.726], [9.2, 6.178, 13.191], [8.599, 8.055, 15.81], [2.258, 4.487, 16.922], [0.216, 9.43, 18.679], [9.618, 10.409, 16.133], [1.022, 6.626, 13.012], [7.213, 6.086, 19.982], [0.348, 2.478, 17.137], [1.162, 0.983, 14.843], [8.543, 9.953, 13.456], [9.201, 3.646, 12.887], [7.632, 8.546, 18.484], [6.289, 3.908, 19.663], [4.082, 3.238, 15.434], [10.17, 7.231, 19.168]]}, "structure_after_r2SCAN": {"cell_angstrom": [10.5, 10.5, 30.0], "elements": "O Si O O O O Si O O O Si O O O Si O O Si O Si O Si O O O Si O Si Si O Si Si O O O O Si O O O O O Si O O O O O Si Si Si Si O O O O O O O O Si O O Si Si Si O O Si O Si O Hf O O O Hf Hf Hf O O O Hf Hf O O O Hf Hf O O Hf O O O O Hf O O Hf Hf Hf O O O O O O Hf O Hf O O O O O Hf O Hf Hf O Hf O Hf O O O O O O Hf O Hf O O O O O Hf Hf O O O O Sr Ho O O Sr Ho O Sr O O Sr Sr Sr O O O O", "tags": "10101111011001011011101010001011110111000010000100101010010000010110110022222221112212211212111112211222112221112121212121212121221122121211121111111111111111111", "positions_angstrom": [[6.728, 0.747, 13.98], [9.276, 6.598, 9.179], [1.104, 10.154, 10.363], [2.996, 5.014, 5.462], [0.486, 8.623, 14.136], [0.106, 0.479, 12.826], [10.415, 8.78, 15.623], [0.523, 2.183, 11.1], [1.563, 6.036, 7.193], [6.155, 7.703, 14.78], [0.106, 0.629, 11.247], [9.256, 2.443, 7.747], [2.486, 1.594, 9.186], [5.202, 9.474, 12.936], [8.118, 1.306, 7.636], [6.748, 0.204, 11.341], [4.928, 6.966, 12.422], [5.619, 5.34, 8.733], [3.022, 0.709, 11.566], [2.576, 0.245, 10.083], [1.452, 3.904, 19.071], [3.418, 9.474, 7.716], [2.887, 3.281, 10.888], [8.483, 7.932, 8.661], [4.962, 1.829, 12.478], [4.455, 5.193, 6.165], [5.246, 6.572, 5.803], [1.819, 4.564, 6.53], [5.863, 0.457, 12.652], [4.248, 5.209, 7.823], [3.428, 2.222, 12.002], [1.245, 3.533, 10.556], [2.399, 5.113, 14.512], [8.686, 6.364, 10.654], [0.328, 7.123, 9.126], [7.392, 7.883, 12.466], [5.894, 8.015, 13.218], [0.773, 4.729, 11.475], [0.644, 3.569, 9.034], [4.739, 2.2, 7.879], [10.146, 8.079, 6.751], [4.772, 8.794, 7.14], [8.146, 6.415, 12.184], [6.522, 4.073, 8.214], [7.016, 1.912, 6.602], [3.622, 9.763, 9.319], [6.17, 6.789, 8.261], [8.013, 2.546, 11.386], [5.922, 2.996, 7.123], [5.887, 7.631, 6.888], [7.809, 1.213, 10.593], [8.675, 8.676, 7.235], [2.73, 2.695, 13.419], [8.685, 10.321, 7.284], [9.16, 0.26, 10.62], [0.257, 4.085, 6.426], [2.465, 3.141, 7.051], [4.41, 4.485, 12.702], [2.119, 8.528, 7.569], [7.323, 1.287, 9.05], [10.026, 3.853, 7.88], [3.101, 0.407, 6.983], [5.366, 3.873, 5.863], [5.385, 5.484, 11.907], [0.922, 7.451, 7.632], [0.98, 5.274, 19.832], [6.936, 5.308, 12.335], [9.201, 5.213, 8.28], [3.5, 4.08, 14.012], [5.271, 5.323, 10.304], [3.167, 1.871, 7.731], [7.318, 8.254, 6.397], [10.353, 1.696, 22.97], [8.998, 8.7, 24.43], [3.748, 5.196, 24.44], [8.998, 5.195, 24.432], [10.366, 5.195, 22.963], [7.696, 3.443, 24.069], [10.366, 8.697, 22.961], [10.192, 4.969, 20.821], [5.73, 6.98, 19.447], [7.709, 8.616, 20.788], [2.451, 6.945, 24.07], [7.703, 6.946, 24.061], [2.82, 8.037, 19.117], [8.94, -0.04, 22.48], [6.548, 1.698, 24.498], [0.82, 1.714, 19.063], [8.88, 7.037, 20.216], [3.69, 3.438, 22.489], [2.016, 0.021, 19.052], [2.443, -0.052, 24.077], [9.414, 2.824, 18.561], [4.494, 3.07, 18.52], [6.694, 5.61, 17.164], [9.344, 2.539, 15.144], [6.298, 8.914, 19.312], [1.296, 1.696, 24.499], [6.219, 3.444, 22.685], [5.968, 1.658, 18.783], [3.474, 3.627, 20.286], [5.114, 5.196, 22.967], [0.97, 3.443, 22.687], [6.558, 5.201, 24.49], [2.341, 1.942, 20.491], [9.927, 1.702, 20.82], [3.702, 6.948, 22.486], [6.218, -0.05, 22.685], [5.101, 1.697, 22.976], [3.865, 5.437, 18.701], [3.541, 0.163, 20.355], [4.859, 1.699, 20.777], [6.559, 8.694, 24.491], [3.861, 0.486, 15.595], [6.228, 6.948, 22.673], [9.953, 0.114, 18.694], [7.696, -0.051, 24.069], [7.021, 1.628, 17.058], [5.113, 8.698, 22.969], [7.293, 7.406, 16.554], [3.739, 1.699, 24.458], [3.849, 6.892, 20.268], [8.94, 3.437, 22.481], [8.716, 3.504, 20.274], [1.306, 5.2, 24.494], [4.752, 8.865, 20.84], [3.747, 8.699, 24.441], [4.78, -0.039, 18.748], [0.97, -0.05, 22.686], [3.688, -0.04, 22.491], [5.961, 5.028, 18.895], [4.953, 4.985, 20.893], [2.445, 3.443, 24.076], [8.99, 1.698, 24.449], [2.29, 5.467, 20.766], [0.98, 6.947, 22.677], [7.242, 0.314, 19.612], [8.953, 6.948, 22.476], [8.958, -0.191, 20.42], [9.276, 1.65, 16.755], [10.265, 8.703, 20.755], [1.306, 8.693, 24.493], [6.117, 8.784, 17.288], [1.162, 8.602, 16.628], [3.725, 9.003, 16.804], [5.462, 1.746, 15.429], [9.298, 6.064, 13.195], [9.093, 7.863, 15.802], [2.713, 4.201, 16.929], [0.832, 8.711, 18.716], [9.796, 10.32, 15.813], [1.142, 6.592, 12.926], [7.83, 5.374, 19.959], [0.894, 1.913, 17.072], [1.559, 0.811, 14.793], [8.73, 9.811, 13.477], [9.436, 3.533, 12.914], [8.231, 7.816, 18.473], [6.877, 3.198, 19.661], [4.436, 3.59, 15.232], [10.795, 6.529, 19.08]]}, "notes_on_the_results": {"known_limit": "Where our DFT code holds a lanthanide's 4f shell in the core, it uses pslibrary's PAW files with an added f projector. That projector was set by agreement with VASP, so a repeat in VASP isn't wholly independent. "}, "run_times": ["melt and quench of 2 cells with the learned potential PET-MAD, 64 runs (161 atoms): 2,515 to 6,656 s each on 4 vCPUs (AMD EPYC, Intel Xeon).", "r²SCAN relaxation in our DFT code, 128 runs (161 atoms): 128 to 1,848 s each on 16 vCPUs (AMD EPYC, Intel Xeon).", "HSE06 single point in our DFT code, 4 runs (161 atoms): 502 to 836 s each on 16 vCPUs (AMD EPYC, Intel Xeon)."]}